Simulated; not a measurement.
{"formula": "CaP3", "space_group": "P-1", "property": "shifts of the vibrations at Γ with pressure", "method": {"name": "harmonic modes at Γ, from force constants by perturbation theory in r²SCAN, in cells with 2% less and more volume, with the shape and atoms relaxed", "program": "The DFT code, with our own scripts for the modes and their slopes", "known_error": "In our only test on a metal, Sb, the slope was nearly twice the measured one, while in 14 insulators without moments, half of 62 measured slopes, all under 10 cm⁻¹ per GPa, were met within 0.4."}, "notes": ["A Grüneisen parameter is −d ln ν/d ln V, and a slope is that times the frequency over the bulk modulus, both at zero pressure and 0 K.", "In our tests, two codes' Grüneisen parameters differed by up to 0.15 for lines above 170 cm⁻¹, and mostly by up to 0.4 for those from 90 to 150, and none under 90 was compared. For a line near 90 cm⁻¹ that pressure softens fast, they were −5.9 and −4.4.", "In our tests on 20 non-magnetic metals in r²SCAN, 1.5 times the k-points along each axis changed the highest line's Grüneisen parameter by 3% or less in 18, and by 10 and 14% in the other two.", "The cell's angles change too, so the axes' changes needn't add up to the volume's.", "The k-points can move a metal's low modes far: in our tests a denser mesh raised one by half in one metal, and made a large imaginary one real in another."], "caution": "Some of these results are doubtful; see the notes after them.", "values": {"highest_mode_slope_cm-1_per_GPa": 4.4, "highest_mode_gruneisen_parameter": 0.51, "least_gruneisen_parameter_of_modes_from_50_cm-1": -0.5, "modes": [{"frequency_cm-1": 88, "symmetry": "Ag", "allowed_in": "Raman", "gruneisen_parameter": -0.5, "slope_cm-1_per_GPa": -0.9, "kinetic_energy_and_motion": "Ca 55%, P 45%"}, {"frequency_cm-1": 92, "symmetry": "Au", "allowed_in": "infrared", "gruneisen_parameter": 0.7, "slope_cm-1_per_GPa": 1.2, "kinetic_energy_and_motion": "P 68%, Ca 32%"}, {"frequency_cm-1": 149, "symmetry": "Au", "allowed_in": "infrared", "gruneisen_parameter": 1.9, "slope_cm-1_per_GPa": 5.4, "kinetic_energy_and_motion": "P 53%, Ca 47%"}, {"frequency_cm-1": 151, "symmetry": "Ag", "allowed_in": "Raman", "gruneisen_parameter": 2.2, "slope_cm-1_per_GPa": 6.2, "kinetic_energy_and_motion": "Ca 91%"}, {"frequency_cm-1": 171, "symmetry": "Ag", "allowed_in": "Raman", "gruneisen_parameter": 1.28, "slope_cm-1_per_GPa": 4.1, "kinetic_energy_and_motion": "Ca 77%, P 23%"}, {"frequency_cm-1": 178, "symmetry": "Au", "allowed_in": "infrared", "gruneisen_parameter": 1.12, "slope_cm-1_per_GPa": 3.7, "kinetic_energy_and_motion": "P 88%"}, {"frequency_cm-1": 182, "symmetry": "Au", "allowed_in": "infrared", "gruneisen_parameter": 1.4, "slope_cm-1_per_GPa": 4.7, "kinetic_energy_and_motion": "P 52%, Ca 48%"}, {"frequency_cm-1": 211, "symmetry": "Ag", "allowed_in": "Raman", "gruneisen_parameter": 0.24, "slope_cm-1_per_GPa": 0.9, "kinetic_energy_and_motion": "P 87%"}, {"frequency_cm-1": 220, "symmetry": "Au", "allowed_in": "infrared", "gruneisen_parameter": 0.85, "slope_cm-1_per_GPa": 3.5, "kinetic_energy_and_motion": "P 87%"}, {"frequency_cm-1": 230, "symmetry": "Au", "allowed_in": "infrared", "gruneisen_parameter": 1.75, "slope_cm-1_per_GPa": 7.5, "kinetic_energy_and_motion": "P 67%, Ca 33%"}, {"frequency_cm-1": 249, "symmetry": "Ag", "allowed_in": "Raman", "gruneisen_parameter": 0.97, "slope_cm-1_per_GPa": 4.5, "kinetic_energy_and_motion": "P 75%, Ca 25%"}, {"frequency_cm-1": 259, "symmetry": "Ag", "allowed_in": "Raman", "gruneisen_parameter": 0.89, "slope_cm-1_per_GPa": 4.3, "kinetic_energy_and_motion": "P 75%, Ca 25%"}, {"frequency_cm-1": 262, "symmetry": "Au", "allowed_in": "infrared", "gruneisen_parameter": 1.29, "slope_cm-1_per_GPa": 6.3, "kinetic_energy_and_motion": "P 74%, Ca 26%"}, {"frequency_cm-1": 311, "symmetry": "Ag", "allowed_in": "Raman", "gruneisen_parameter": 0.48, "slope_cm-1_per_GPa": 2.8, "kinetic_energy_and_motion": "P 90%"}, {"frequency_cm-1": 367, "symmetry": "Ag", "allowed_in": "Raman", "gruneisen_parameter": 0.67, "slope_cm-1_per_GPa": 4.6, "kinetic_energy_and_motion": "P 99%; stretches P–P"}, {"frequency_cm-1": 409, "symmetry": "Au", "allowed_in": "infrared", "gruneisen_parameter": 0.56, "slope_cm-1_per_GPa": 4.3, "kinetic_energy_and_motion": "P 100%; stretches P–P"}, {"frequency_cm-1": 427, "symmetry": "Ag", "allowed_in": "Raman", "gruneisen_parameter": 0.63, "slope_cm-1_per_GPa": 5.0, "kinetic_energy_and_motion": "P 99%; stretches P–P"}, {"frequency_cm-1": 441, "symmetry": "Ag", "allowed_in": "Raman", "gruneisen_parameter": 0.37, "slope_cm-1_per_GPa": 3.0, "kinetic_energy_and_motion": "P 99%; stretches P–P"}, {"frequency_cm-1": 447, "symmetry": "Au", "allowed_in": "infrared", "gruneisen_parameter": 0.5, "slope_cm-1_per_GPa": 4.1, "kinetic_energy_and_motion": "P 100%; stretches P–P"}, {"frequency_cm-1": 453, "symmetry": "Ag", "allowed_in": "Raman", "gruneisen_parameter": 0.5, "slope_cm-1_per_GPa": 4.2, "kinetic_energy_and_motion": "P 99%; stretches P–P"}, {"frequency_cm-1": 461, "symmetry": "Ag", "allowed_in": "Raman", "gruneisen_parameter": 0.51, "slope_cm-1_per_GPa": 4.4, "kinetic_energy_and_motion": "P 100%; stretches P–P"}], "bulk_modulus_GPa": 54, "percent_change_of_axes_for_1_percent_of_volume": {"a": 0.23, "b": 0.52, "c": 0.31}}, "structure": {"cell": {"a": 5.592, "b": 5.658, "c": 5.682, "alpha": 69.72, "beta": 79.83, "gamma": 75.07}, "sites": [["Ca", "2i", 0.1775, 0.1404, 0.1447], ["P", "2i", 0.0993, 0.2999, 0.5967], ["P", "2i", 0.3729, 0.675, 0.8933], ["P", "2i", 0.4936, 0.3036, 0.4994]], "relaxed_in": "r²SCAN", "starting_structure": "a calculated one from the Materials Project"}, "ground_state": {"method": "r²SCAN", "program": "dft", "energy_above_hull_meV_per_atom": 0, "magnetic_order": "none"}, "notes_on_the_results": {"notes": ["If it's really a metal, free electrons largely hide the infrared lines.", "A separate calculation of its harmonic spectrum, by frozen waves, found no imaginary mode at its own wavevectors.", "The remaining notes are on the crystal's structure and ground state.", "The ground state's bands, in r²SCAN, touch or overlap only slightly, and that functional can close a real gap."]}, "run_times": {"this_property": ["r²SCAN relaxation in a fixed cell, 9 runs (8 atoms, 252 k-points): from 5 s (1 step) to 20 s (4 steps) on 16 vCPUs, summing to 2.1 min.", "r²SCAN DFPT Γ-point phonons with their ground state, 3 runs (8 atoms, 630 k-points): 6.5 to 10 min each on 16 vCPUs (AMD EPYC), summing to 26 min.", "Together these used 7.5 vCPU-hours."]}}